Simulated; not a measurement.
{"material": "amorphous SiO₂/largely crystalline HfO₂ with an oxide layer of 50% Mg and 50% Ti", "family": "dipole layers between amorphous silica and largely crystalline hafnia", "design": {"dopant": "Mg", "codopant": "Ti", "share": 50}, "added_cations_1e14_per_cm2": {"Mg": 3.63, "Ti": 3.63}, "method": "Learned potentials made this structure. NEP89 quenched the two films, and PET-MAD relaxed them, and then, with every mass set to 25 u, melted the middle of the stack at 5000 K, held it at 3200 K for 4.5 ps, cooled it to 1400 K in 9 ps and then to 100 K, and relaxed it. r²SCAN at 500 eV (PAW, Γ point, dipole correction) then relaxed it for up to 12 steps, towards 0.12 eV/Å. Atoms tagged 0 stayed where the potentials put them, and those tagged 2 moved as one body. The undoped stacks' and crystalline oxides' values were calculated beforehand in the DFT code, with the same PAW files. A threshold shift is the vacuum step of a blank, which is the same stack with a layer of HfO₂, less this stack's.", "check_against_measurements": "This method missed its check: for six elements, differences between mean shifts were 0.32 V off, where 0.25 was allowed and predicting no change gives 0.44. That supports a large change's direction, and not its size. The other quantities are unchecked. Measured with Ti alone, in other stacks: about +0.25 V for 1 nm of its oxide (Maeng et al., Applied Physics Letters 96, 082905, 2010).", "limits": "There is no silicon channel, gate metal or fixed charge, and the layer was put at the interface by hand. The potentials have no explicit long-range electrostatics. PET-MAD's energies favour large dipoles more than r²SCAN's do, so it probably exaggerates differences between layers. The slab's free faces can set its gap. The melt's height is fixed by an assumed volume for each oxide, which the added thickness mostly repeats.", "note": "This is one small glass. Its step scatters from glass to glass by 0.6 to 1.2 V, depending on the layer, so only the mean of many is a prediction. A state's shares are as the DFT code divides it among the atoms, and another division would give other shares.", "zero_of_the_shifts": "The blank only adds HfO₂ to HfO₂, which should shift nothing, yet its vacuum step lies 0.26 ± 0.05 V from that of the stack with no layer, for an unknown cause. So the zero of these shifts is unsure by about that much, and those from the blank were mostly more negative than the measured ones. This layer's mean shift is negative from the blank and positive from the stack with no layer, so the calculation doesn't show which way it moves a threshold.", "threshold_shift_of_all_cells_V": {"mean": -0.203, "standard_error": 0.084, "cells": 128, "mean_from_the_stack_with_no_layer": 0.062}, "r2SCAN": {"vacuum_step_hafnia_less_silica_eV": -1.895, "slab_gap_eV": 3.158, "highest_filled_state_shares": {"O": 0.94, "Si": 0.04, "Hf": 0.0, "Ti": 0.0, "Mg": 0.02}, "lowest_empty_state_shares": {"O": 0.21, "Si": 0.01, "Hf": 0.03, "Ti": 0.74, "Mg": 0.0}, "threshold_shift_V": 0.929, "largest_force_left_eV_per_angstrom": 0.129, "dopants": {"Mg": {"effective_coordination_number": 3.43, "oxygen_bond_angstrom": 1.979, "share_of_its_oxygens_on_Si": 0.69, "share_of_its_oxygens_on_Hf": 0.38}, "Ti": {"effective_coordination_number": 3.86, "oxygen_bond_angstrom": 1.83, "share_of_its_oxygens_on_Si": 0.56, "share_of_its_oxygens_on_Hf": 0.38}}, "Si_O_Si_bridges": 39, "oxygens_on_one_Si": 18, "O_O_bonds": 0}, "HSE06_on_that_structure": {"vacuum_step_hafnia_less_silica_eV": -2.025, "slab_gap_eV": 4.503}, "structure_from_the_learned_potentials": {"cell_angstrom": [10.5, 10.5, 29.0], "elements": "O Si Si Si O O O Si O O O O O O O Si O O Si Si O O Si O O Si O O Si O Si O Si O Si O O O Si O O O O O Si Si O O O Si O O O O Si O O Si O O O O O Si O Si O Si Si Si O O O O Hf O O O Hf Hf O Hf O Hf Hf O O Hf O O O O Hf O O O O Hf Hf O O O Hf O O Hf O O O O Hf O Hf Hf O O Hf Hf Hf O O O O O O O O O Hf O O Hf Hf Hf Hf O O O O Hf O O O O Ti O O O Ti Mg Mg O O O O O Mg O Ti O Mg O O Ti", "tags": "00010101100101010011101101110001011110000001000010010101011110101100010112121211111222221212111212222222112122211212121121221211112122121122211111111111111111111111", "positions_angstrom": [[7.743, 0.365, 5.82], [9.655, 6.299, 8.439], [7.18, 1.645, 6.695], [8.047, 6.204, 11.022], [1.966, 5.513, 6.022], [3.081, 5.247, 13.816], [10.245, 7.582, 7.654], [3.163, 9.61, 10.365], [0.797, 1.133, 11.342], [6.762, 8.245, 5.626], [7.498, 1.3, 8.273], [6.817, 10.28, 13.06], [8.402, 5.485, 7.788], [5.885, 1.877, 11.731], [0.429, 5.288, 8.36], [5.989, 2.391, 16.147], [3.124, 0.401, 7.046], [3.268, 7.054, 7.784], [3.427, 8.501, 15.581], [1.592, 8.865, 12.984], [7.415, 4.772, 10.867], [9.973, 4.476, 6.069], [4.48, 5.333, 12.969], [5.856, 5.082, 13.791], [5.882, 6.712, 7.613], [10.015, 6.776, 13.401], [6.843, 7.354, 11.112], [7.154, 10.275, 10.404], [1.796, 0.036, 7.916], [5.55, 1.588, 6.496], [4.544, 6.226, 8.371], [0.538, 10.011, 13.395], [3.195, 3.532, 8.463], [9.12, 6.717, 9.886], [9.989, 2.007, 11.902], [6.889, 3.777, 16.159], [10.225, 2.196, 13.509], [1.057, 1.199, 8.811], [6.973, 10.341, 8.822], [4.412, 6.795, 5.486], [4.245, 4.676, 7.989], [9.366, 8.758, 5.634], [4.045, 2.17, 8.572], [4.715, 6.287, 9.932], [7.913, 9.271, 6.215], [8.308, 4.665, 6.391], [7.144, 5.593, 5.587], [2.264, 9.379, 8.962], [2.429, 3.233, 9.998], [2.872, 6.86, 6.207], [5.365, 10.351, 8.464], [4.563, 8.767, 10.507], [7.734, 9.245, 7.863], [3.516, 0.667, 10.631], [6.051, 6.814, 6.001], [10.311, 3.114, 10.663], [7.751, 3.126, 6.365], [7.046, 0.669, 11.787], [4.713, 2.437, 15.265], [8.424, 9.281, 17.77], [2.63, 8.848, 14.226], [1.903, 3.441, 7.451], [8.985, 6.145, 12.367], [0.908, 4.65, 6.928], [4.516, 6.856, 12.382], [5.224, 7.382, 11.021], [0.64, 10.018, 6.945], [0.274, 8.526, 6.454], [4.538, 0.976, 7.614], [1.081, 2.187, 10.098], [1.712, 7.989, 5.816], [8.443, 1.553, 11.773], [5.851, 5.83, 17.774], [2.118, 5.797, 21.692], [9.77, 2.232, 19.439], [10.091, 2.302, 21.486], [8.75, 4.049, 19.722], [2.119, 9.298, 21.695], [4.45, 2.237, 19.359], [4.669, 5.828, 19.402], [8.427, 5.709, 17.907], [7.302, 4.048, 18.251], [3.399, 0.338, 19.272], [3.584, 9.296, 23.093], [6.249, 0.553, 21.991], [7.364, 2.304, 21.693], [4.836, 5.802, 21.509], [6.249, 7.551, 21.991], [9.199, 7.943, 14.146], [4.879, 0.55, 23.465], [2.759, 6.995, 16.057], [7.695, 4.053, 23.51], [9.891, 5.777, 19.371], [5.946, 4.053, 19.832], [3.107, 2.265, 17.805], [7.361, 9.303, 21.696], [3.462, 7.478, 18.99], [3.584, 2.296, 23.093], [8.841, 2.301, 23.074], [10.134, 7.552, 23.44], [7.693, 0.554, 23.508], [10.09, 5.801, 21.486], [3.583, 5.796, 23.091], [4.836, 9.302, 21.51], [0.736, 7.567, 19.764], [9.793, 9.307, 19.443], [2.436, 7.546, 23.509], [8.639, 0.467, 19.673], [2.436, 4.046, 23.509], [4.88, 7.548, 23.466], [1.005, 0.547, 21.974], [3.443, 4.233, 19.259], [1.62, 7.7, 17.805], [1.004, 4.046, 21.971], [2.906, 9.31, 16.951], [2.436, 0.546, 23.514], [1.808, 3.853, 18.055], [8.841, 5.8, 23.073], [1.85, 0.62, 17.819], [0.736, 3.984, 19.835], [10.135, 4.048, 23.442], [5.937, 7.5, 19.881], [10.132, 0.551, 23.441], [4.88, 4.05, 23.467], [5.921, 9.255, 17.985], [4.837, 2.303, 21.51], [5.906, 0.624, 19.805], [4.971, 8.591, 15.348], [4.571, 9.21, 19.392], [5.751, 2.343, 17.844], [2.119, 2.295, 21.695], [7.248, 7.514, 18.131], [1.004, 7.548, 21.971], [8.84, 9.301, 23.073], [7.214, 0.478, 18.144], [7.363, 5.802, 21.694], [9.368, 10.35, 15.528], [6.71, 0.902, 16.092], [7.694, 7.551, 23.508], [6.249, 4.052, 21.992], [10.09, 9.301, 21.486], [0.157, 5.636, 14.405], [0.535, 2.277, 17.847], [0.661, 9.485, 18.009], [3.933, 2.233, 11.57], [8.709, 7.532, 19.597], [2.264, 9.088, 11.574], [7.498, 7.459, 16.11], [0.128, 0.735, 14.618], [2.867, 2.439, 14.95], [6.541, 5.705, 15.528], [1.589, 1.042, 15.72], [2.028, 4.055, 15.978], [0.968, 5.719, 17.942], [8.278, 2.263, 17.999], [4.502, 4.133, 11.853], [6.184, 9.957, 14.78], [0.73, 0.644, 19.839], [1.85, 5.586, 15.058], [0.871, 7.43, 12.804], [6.482, 3.759, 12.109], [3.077, 2.067, 13.008], [0.03, 7.644, 16.492], [9.123, 8.493, 15.852]]}, "structure_after_r2SCAN": {"cell_angstrom": [10.5, 10.5, 29.0], "elements": "O Si Si Si O O O Si O O O O O O O Si O O Si Si O O Si O O Si O O Si O Si O Si O Si O O O Si O O O O O Si Si O O O Si O O O O Si O O Si O O O O O Si O Si O Si Si Si O O O O Hf O O O Hf Hf O Hf O Hf Hf O O Hf O O O O Hf O O O O Hf Hf O O O Hf O O Hf O O O O Hf O Hf Hf O O Hf Hf Hf O O O O O O O O O Hf O O Hf Hf Hf Hf O O O O Hf O O O O Ti O O O Ti Mg Mg O O O O O Mg O Ti O Mg O O Ti", "tags": "00010101100101010011101101110001011110000001000010010101011110101100010112121211111222221212111212222222112122211212121121221211112122121122211111111111111111111111", "positions_angstrom": [[7.743, 0.365, 5.82], [9.655, 6.299, 8.439], [7.18, 1.645, 6.695], [7.981, 6.099, 10.888], [1.966, 5.513, 6.022], [3.241, 5.037, 13.775], [10.245, 7.582, 7.654], [3.154, 9.556, 10.368], [0.746, 1.056, 11.314], [6.762, 8.245, 5.626], [7.498, 1.3, 8.273], [6.724, 10.295, 13.032], [8.402, 5.485, 7.788], [5.841, 1.809, 11.561], [0.429, 5.288, 8.36], [5.888, 1.949, 16.06], [3.124, 0.401, 7.046], [3.268, 7.054, 7.784], [3.142, 8.2, 15.436], [1.353, 8.603, 12.789], [7.294, 4.742, 10.499], [9.973, 4.476, 6.069], [4.57, 5.178, 12.829], [5.968, 4.795, 13.564], [5.882, 6.712, 7.613], [9.939, 6.51, 13.157], [6.848, 7.301, 11.08], [7.192, 10.219, 10.392], [1.796, 0.036, 7.916], [5.55, 1.588, 6.496], [4.544, 6.226, 8.371], [0.381, 9.814, 13.229], [3.195, 3.532, 8.463], [9.137, 6.705, 9.895], [9.961, 1.932, 11.91], [6.674, 3.382, 16.028], [10.172, 2.018, 13.527], [1.057, 1.199, 8.811], [6.973, 10.341, 8.822], [4.412, 6.795, 5.486], [4.245, 4.676, 7.989], [9.366, 8.758, 5.634], [4.045, 2.17, 8.572], [4.672, 6.297, 9.93], [7.913, 9.271, 6.215], [8.308, 4.665, 6.391], [7.144, 5.593, 5.587], [2.264, 9.379, 8.962], [2.408, 3.195, 9.998], [2.872, 6.86, 6.207], [5.365, 10.351, 8.464], [4.579, 8.755, 10.549], [7.734, 9.245, 7.863], [3.458, 0.62, 10.596], [6.051, 6.814, 6.001], [10.315, 3.088, 10.727], [7.751, 3.126, 6.365], [7.006, 0.636, 11.74], [4.677, 1.632, 15.092], [8.217, 8.883, 17.662], [2.136, 8.219, 14.162], [1.903, 3.441, 7.451], [8.81, 5.783, 12.286], [0.908, 4.65, 6.928], [4.593, 6.745, 12.39], [5.231, 7.351, 11.022], [0.64, 10.018, 6.945], [0.274, 8.526, 6.454], [4.538, 0.976, 7.614], [1.059, 2.155, 10.114], [1.712, 7.989, 5.816], [8.381, 1.574, 11.751], [5.658, 5.423, 17.73], [1.847, 5.399, 21.587], [9.553, 1.85, 19.324], [9.82, 1.904, 21.38], [8.496, 3.678, 19.643], [1.848, 8.9, 21.59], [4.22, 1.851, 19.237], [4.422, 5.45, 19.301], [8.234, 5.278, 17.755], [7.063, 3.668, 18.182], [3.173, -0.06, 19.138], [3.313, 8.898, 22.987], [5.978, 0.155, 21.885], [7.093, 1.907, 21.588], [4.565, 5.405, 21.403], [5.978, 7.153, 21.886], [9.151, 7.605, 14.038], [4.608, 0.152, 23.36], [2.692, 6.643, 16.031], [7.424, 3.655, 23.404], [9.664, 5.374, 19.244], [5.686, 3.634, 19.74], [2.885, 1.875, 17.692], [7.09, 8.905, 21.59], [3.233, 7.107, 18.899], [3.313, 1.898, 22.987], [8.57, 1.904, 22.968], [9.862, 7.154, 23.335], [7.422, 0.156, 23.403], [9.819, 5.403, 21.38], [3.312, 5.399, 22.985], [4.565, 8.904, 21.404], [0.489, 7.157, 19.665], [9.555, 8.896, 19.334], [2.165, 7.148, 23.403], [8.417, 0.064, 19.58], [2.165, 3.649, 23.403], [4.609, 7.15, 23.36], [0.734, 0.149, 21.868], [3.204, 3.856, 19.117], [1.4, 7.311, 17.714], [0.733, 3.648, 21.865], [2.62, 8.953, 16.823], [2.165, 0.148, 23.408], [1.586, 3.467, 17.903], [8.57, 5.402, 22.968], [1.633, 0.227, 17.69], [0.494, 3.577, 19.708], [9.864, 3.65, 23.336], [5.702, 7.115, 19.781], [9.861, 0.153, 23.336], [4.609, 3.652, 23.361], [5.702, 8.843, 17.868], [4.566, 1.905, 21.404], [5.662, 0.225, 19.696], [4.603, 8.605, 15.062], [4.359, 8.825, 19.285], [5.507, 1.969, 17.706], [1.848, 1.897, 21.589], [7.026, 7.105, 17.99], [0.733, 7.15, 21.865], [8.569, 8.903, 22.968], [7.017, 0.048, 18.06], [7.092, 5.404, 21.588], [9.36, 9.995, 15.508], [6.708, 0.527, 16.052], [7.423, 7.153, 23.402], [5.978, 3.654, 21.886], [9.818, 8.903, 21.38], [0.301, 5.47, 14.096], [0.304, 1.896, 17.697], [0.462, 9.093, 17.961], [3.904, 2.209, 11.455], [8.463, 7.114, 19.467], [2.306, 8.984, 11.598], [7.343, 7.042, 15.988], [0.013, 0.456, 14.543], [2.811, 2.08, 14.862], [6.683, 5.271, 15.299], [1.516, 0.693, 15.583], [1.998, 3.734, 15.846], [0.762, 5.328, 17.836], [8.029, 1.883, 17.95], [4.514, 4.079, 11.629], [5.642, 10.133, 14.566], [0.492, 0.279, 19.738], [1.908, 5.286, 14.914], [0.534, 7.31, 12.281], [6.538, 3.647, 11.794], [3.056, 2.089, 12.909], [-0.198, 7.256, 16.43], [8.949, 8.15, 15.728]]}, "run_times": ["melt and quench of 2 cells with the learned potential PET-MAD, 64 runs (164 atoms): 3,174 to 5,339 s each on 4 vCPUs (AMD EPYC, Intel Xeon).", "r²SCAN relaxation, 128 runs (164 atoms): 105 to 850 s each on 16 vCPUs (AMD EPYC, Intel Xeon).", "HSE06 single point, 4 runs (164 atoms): 424 to 1,184 s each on 16 vCPUs (AMD EPYC, Intel Xeon)."]}